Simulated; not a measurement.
{"formula": "Rb3PdH5", "space_group": "P4/mbm", "property": "band gap", "method": {"name": "HSE06, without phonons or spin–orbit coupling, but for the values that name the coupling", "program": "dft", "known_error": "In our tests on nine compounds of Pd, Pt or Ir without moments, none an oxide, fluoride or chloride, HSE06 missed the measured gap by 0.3 eV on average, either way."}, "notes": ["HSE06's band edges were sought on its k-mesh, at points where the ground state's bands lie at or near their edges, and where its own levels pointed to a narrower gap. So a place that symmetry doesn't fix is usually taken from those bands, and is only rough.", "Coordinates of k are in the reciprocal axes of the conventional cell."], "structure": {"cell": {"a": 7.727, "c": 6.024}, "sites": [["Rb", "2a", 0, 0, 0], ["Rb", "4h", 0.1841, 0.6841, 0.5], ["Pd", "2d", 0, 0.5, 0], ["H", "2b", 0, 0, 0.5], ["H", "8k", 0.3922, 0.8922, 0.1911]], "relaxed_in": "r²SCAN", "starting_structure": "a measured one, of the deuterated compound, from the Crystallography Open Database"}, "values": {"band_gap_eV": 3.8, "gap_type": "indirect, but nearly direct", "valence_top_at": "Z", "conduction_bottom_at": "near k = (0.33, 0.33, 0)", "least_direct_gap_eV": 3.82, "least_direct_gap_at": "Z", "band_gap_with_spin_orbit_eV": 3.78}, "ground_state": {"method": "r²SCAN", "program": "dft", "energy_above_hull_meV_per_atom": 0, "band_gap_eV": 3.07, "magnetic_order": "none"}, "notes_on_the_results": {"notes": ["The gap with spin–orbit coupling is HSE06's, less the 0.02 eV that the coupling takes from the gap in r²SCAN on this structure."]}, "run_times": {"this_property": ["HSE06 single point with band energies (18 atoms, 3×3×3 k-mesh, bands at 6 k-points): 18 s on 16 vCPUs (AMD EPYC).", "r²SCAN+SOC single point with band energies (18 atoms, 36 k-points, with a search for the band edges over many further k-points): 12 s on 16 vCPUs (AMD EPYC).", "Together these used 8.0 vCPU-minutes.", "Of these, the runs added for a study of the band edges with spin–orbit coupling (methods run: r²SCAN+SOC) used 3.2 vCPU-minutes.", "A calculation may also rest on runs that weren't added for it."]}}